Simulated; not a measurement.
{"property": "adsorption energy", "adsorbate": "XeF2", "adsorbate_name": "xenon difluoride", "adsorbate_formula": "F2Xe", "surface": "α-cristobalite SiO₂(101) with 4.9 single silanols per nm²", "series": ["Adsorption of fluorinating gases on α-cristobalite SiO₂(101) with 4.9 single silanols per nm², changing the gas", "Adsorption of XeF2 on hydroxylated crystalline oxides, changing the oxide", "Adsorption of XeF2 on hydroxylated SiO₂, changing its form and face", "Adsorption of XeF2 on the metals, nitrides and oxides that meet in selective deposition, changing the surface", "Adsorption of XeF2 on α-cristobalite SiO₂(101), changing how the surface is ended"], "definition": "The energy of the slab with one adsorbate, less those of the relaxed clean slab and the free adsorbate, so that a negative one means binding. It has no zero-point, thermal or spin–orbit term.", "method": "Plane-wave PAW DFT, with a dipole correction and Gaussian smearing of 0.01 eV, extrapolated to none. r²SCAN+rVV10 relaxed the slabs at a cutoff of 570 eV with the Γ point. rev-vdW-DF2, RPBE-D3, HSE06-D3 and ωB97M-V are self-consistent single points on those structures, at 510 eV (570 for ωB97M-V). D3 is the dftd3 library's, with zero damping for RPBE and Becke–Johnson damping for HSE06. The free adsorbate is in a box, at Γ. The DFT code's cutoffs are the middle of a smooth edge, and its single points have its search for lower electronic states. The slab's runs have no spin, and that with the adsorbate was tested for a magnetic state.", "slab": "The slab was cut from the bulk crystal, with two sheets of tetrahedra. Its lowest layers are held at the bulk's places, and their cut bonds are capped with H. Its top was annealed with the learned potential PET-MAD-S 1.6, and r²SCAN+rVV10 then chose among several forms. Its cell has 64 O, 32 Si and 16 H, and one adsorbate on one side, which is 0.61 per nm².", "search": "The learned potential PET-MAD with D3 proposed poses from 80 starts and 24 further moves, and a second search proposed other sites for a product. DFT took a few steps in 10 trials, and went on to relax 6. The search was for the whole molecule, and didn't look for its reactions, whose products may lie much lower. Starts were put in contact, so a barrier may lie between the gas and a structure here.", "known_errors": "Against 14 measured energies of small molecules on hydroxylated silica, r²SCAN+rVV10 failed our check. It missed them by 0.51 eV on average (95% of their mean), mostly binding too strongly, and changes between like cases by 0.30 eV (326%). The other methods' errors in the energies were 83% in rev-vdW-DF2, 78% in RPBE-D3, 101% in HSE06-D3 and 93% in ωB97M-V. All but one of those cases set a powder against the best site of a small patch of glass, which has deep hollows and strained Si. They leave out additions across a Si–O bond, by a rule made after the first results. On quartz, the one crystal, r²SCAN+rVV10's error was 5%. None of those adsorbates had F or Xe. In 76 adsorptions of molecules on silicon and, less often, its oxide and nitride, mostly weak ones, the mean differences from our values corrected to CCSD(T) were 8% (0.05 eV) for r²SCAN+rVV10, 10% for rev-vdW-DF2, 12% for ωB97M-V, 15% for RPBE-D3 and 17% for HSE06-D3. In 70 random cases, two searches that were at least as thorough as this one differed by over 0.05 eV in five (by up to 1.2 eV, or about 50%), and in a sixth only one of them found a minimum with the molecule whole. So a lower structure is missed in a few per cent or more. In 25 cases, 1.3 to 2 times the area moved the energy by 0.02 eV on average (1%), and 0.19 at most. In 27 cases on nine crystalline faces, a slab half as thick again moved it by 0.01 eV on average (1%) and 0.08 at most, but on rutile TiO₂(110) the thickness moved it by up to 0.3 eV (12%).", "adsorption_energy_eV": {"r²SCAN+rVV10": -0.63, "rev-vdW-DF2": -0.52, "RPBE-D3": -0.44, "HSE06-D3": -0.61, "ωB97M-V": -0.63}, "agreement": "The 5 functionals agree on the sign. They span 0.19 eV, or 30% of r²SCAN+rVV10's value.", "lower_product_from_another_start": {"about": "So in r²SCAN+rVV10 the whole adsorbate is at best metastable. The barrier to this wasn't calculated and may be high, and other products may lie lower.", "binding": "It is split into FHOXe (with OH from the slab, with no bond to the surface) and F (bonded to the surface's Si). Within the adsorbate 1 Xe–F bond opened. Within the slab 1 Si–O bond opened.", "energy_from_the_same_zero_eV": {"r²SCAN+rVV10": -0.83, "rev-vdW-DF2": -0.76, "RPBE-D3": -0.69, "HSE06-D3": -0.81, "ωB97M-V": -0.72}}, "log10_of_the_desorption_rate_per_s": {"about": "Only an estimate, which takes the binding energy for the barrier. Its prefactor of 1e16 per second is assumed, and could be off by two or three powers of ten. Each 0.1 eV of error in the energy is about another, and r²SCAN+rVV10 mostly binds too strongly, so the true rate is probably higher, and may lie outside the range. A reaction may come first.", "150 °C": {"r²SCAN+rVV10": 8, "range_over_the_functionals": [8, 11]}, "300 °C": {"r²SCAN+rVV10": 10, "range_over_the_functionals": [10, 12]}}, "in_r²SCAN+rVV10": {"geometry": {"about": "A bond here is a distance within 0.4 Å of the sum of two covalent radii, or 0.3 Å with H.", "binding": "No atom of it is within bonding distance of the surface. It accepts 2 hydrogen bonds.", "hydrogen_bonds_ang": [{"surface O–H···F": 1.84}, {"surface O–H···F": 1.85}], "height_of_its_lowest_F_over_the_outermost_O_ang": 1.33, "its_most_changed_bonds_free_and_adsorbed_ang": {"Xe–F": [[1.993, 2.008], [1.993, 2.008]]}, "largest_move_in_the_slab_but_for_H_ang": {"O": 0.33}, "shortest_distance_to_its_periodic_images_ang": 10.08}, "parts_of_the_energy_eV": {"straining_the_slab": 0.11, "straining_the_adsorbate": 0.0, "joining_the_two_in_those_shapes": -0.74}, "rVV10's_term_within_the_whole_eV": -0.2, "bader_charges_e": {"net_on_the_adsorbate's_atoms": 0.02, "at_its_closest_bonds_before_and_after": {"surface H (which had bonds to 1 O)": [0.62, 0.65], "adsorbate F (which had bonds to 1 Xe)": [-0.6, -0.61]}}, "dipole_of_the_free_adsorbate_debye": 0.0, "shift_of_the_vacuum_level_on_adsorption_eV": -0.27, "vibrations": {"about": "Harmonic and unscaled. The slab is fixed. Modes against the surface are rough, and those under 100 cm⁻¹ aren't listed.", "free_per_cm": [549, 508, 209, 208], "adsorbed_per_cm": [514, 497, 240, 216, 123], "change_of_zero_point_energy_on_adsorption_eV": 0.02}, "other_relaxed_structures": [{"binding": "No atom of it is within bonding distance of the surface. It accepts 3 hydrogen bonds.", "energy_from_the_same_zero_eV": -0.58}], "structure": {"about": "In Å, from the slab's nearest atom, with z along the outward normal.", "cell_ang": [[12.857, 0.0, 0.0], [-2.052, 12.692, 0.0], [0.0, 0.0, 29.0]], "adsorbate": ["Xe 2.93 0.47 1.00", "F 4.47 1.75 1.08", "F 1.37 -0.79 0.95"], "nearest_atoms_of_the_slab": ["H 0.00 0.00 0.00", "H 5.10 3.12 0.00", "H 0.81 -2.66 -0.32", "O -0.50 0.74 -0.37", "O 5.32 3.65 -0.77", "O -0.06 -2.79 -0.71", "O 3.40 -2.57 -0.40", "O 2.34 -0.99 -2.17", "Si 5.20 2.90 -2.21", "O 4.92 -0.84 -1.75", "O 6.05 1.53 -2.24", "O 1.21 2.33 -1.72", "H 3.62 -3.51 -0.32", "Si 3.67 -1.87 -1.84", "O 3.68 2.45 -2.55", "Si -0.10 1.37 -1.81"]}}, "orbital_levels_from_the_vacuum_eV": {"about": "A thin slab's edges differ from a thick crystal's, and may be those of either face. An empty level within 1.2 eV of the vacuum is left out.", "r²SCAN+rVV10": {"clean_slab_over_the_whole_zone": {"highest_filled": -8.31, "lowest_empty": -1.59}, "free_adsorbate": {"highest_filled": -8.55, "lowest_empty": -3.85}, "with_the_adsorbate_on_the_mesh": {"highest_filled": -7.9, "lowest_empty": -4.72, "shares_of_those_on_the_adsorbate": [0.0, 0.95]}}, "HSE06": {"clean_slab_over_the_whole_zone": {"highest_filled": -9.17, "lowest_empty": -1.4}, "free_adsorbate": {"highest_filled": -9.5, "lowest_empty": -3.48}, "with_the_adsorbate_on_the_mesh": {"highest_filled": -8.81, "lowest_empty": -4.28, "shares_of_those_on_the_adsorbate": [0.0, 0.95]}}}, "runs_below": "They are those on the slab with its adsorbate, and any that ran out of memory. The references' had like inputs, and are left out with their warnings. The first steps were stopped after six on purpose, which the DFT code can call a failure.", "run_times": ["search for poses with the learned potential PET-MAD-S 1.6.0 and D3 (115 atoms): 863 s on 16 vCPUs (AMD EPYC).", "r²SCAN+rVV10 first steps from several poses in the DFT code, 3 runs (115 atoms): 179 to 357 s each on 8 vCPUs (AMD EPYC).", "r²SCAN+rVV10 relaxation, 6 runs (115 atoms): 92 to 247 s each on 8 vCPUs (AMD EPYC).", "relaxations with a learned potential, and not DFT (115 atoms): 18 s on one shared H100.", "r²SCAN+rVV10 forces at displaced structures, for vibrations, in the DFT code (115 atoms): 597 s on 8 vCPUs (AMD EPYC).", "r²SCAN+rVV10 single point, 3 runs (115 atoms): 106 to 199 s each on 8 vCPUs (AMD EPYC).", "rev-vdW-DF2 and RPBE single points, 2 runs (115 atoms): 53 to 54 s each on 8 vCPUs (AMD EPYC).", "HSE06 single point, 2 runs (115 atoms): 18 to 22 s each on one H200.", "ωB97M-V single point, 2 runs (115 atoms): 20 to 21 s each on one H200."]}